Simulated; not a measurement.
{"material": "amorphous Ti₅₁Al₂₅La₂₄ oxide", "family": "amorphous high-κ oxides", "design": {"base": "Ti", "second": "Al", "second_percent": 25, "third": "La", "third_percent": 24, "fourth": null, "fourth_percent": 0, "nitrogen": 0}, "nominal_atomic_percent": {"Al": 9.07, "La": 8.71, "O": 63.7, "Ti": 18.51}, "method": "The learned potential PET-MAD-S 1.6 cooled 6 melts of about 101 atoms (starting temperature 3300 to 3800 K) at 72 to 83 K/ps, with its pressure corrected to DFT's, to 45% of their starting temperature, and then to 300 K in a few ps. r²SCAN+rVV10 then relaxed each glass's atoms and volume at 0 K. Springs kept the hot anions from pairing. So fast a quench leaves more disorder than a real glass has, and the composition may really crystallise or unmix. VASP then calculated the cells in r²SCAN+rVV10 at one k-point, without spin. A cell counts as relaxed if no force is over 0.15 eV/Å. A learned potential proposes how the ions follow a strain or a field, and directions in which it slides are pinned. That can leave one cell's modulus a fifth too high. The moduli are Voigt's averages, an upper bound. Neighbours are counted within 1.32 times the cation's usual distance to its three nearest anions, and their means are over the cations. The mean bond length averages each kind of bond's median. The formation energy is from the elements' crystals and molecules, whose runs had their own cutoff and k-meshes, with no correction. The electrons' responses are plain r²SCAN's. The spectrum is of independent electrons on a finer mesh, with the empty bands raised by HSE06's shift. Tauc's line is fitted where α is 30,000 to 200,000 per cm, and no gap is given where it ends well below the cells' lowest transitions. The index is at 633 nm, from ε∞ in a finite field, with that spectrum's dispersion.", "check_against_measurements": {"summary": "Against measurements on dense films and bulk glasses of oxides and oxynitrides, this method's mean error, and its root-mean-square error in a change, were: density 1% low and 5% (45 cases); Young's modulus 18% low and 21% (29 cases); index 1% high and 3% (34 cases); dielectric constant κ 3% low and 37% (76 cases); Tauc gap 13% low and 23% (31 cases, and 1 with no value). Over amorphous materials of all sorts, they were 1% high and 2% for 50 bond lengths, and 1% high and 13% for 53 coordination numbers. No formation energy or thermal conductivity was compared.", "properties": {"density": {"bar": "met", "least_change_taken_as_resolved": "12%"}, "Young's modulus": {"bar": "missed, with an error in a change of 21% (23% among films), against a bar of 11% and 64% for predicting no change", "least_change_taken_as_resolved": "26%"}, "refractive index": {"bar": "missed, with an error in a change of 4.1% among films, against a bar of 3.5% and 19% for predicting no change", "least_change_taken_as_resolved": "7%"}, "dielectric constant κ": {"bar": "missed, with an error in a change of 37% (45% among films), against a bar of 15% and 90% for predicting no change", "least_change_taken_as_resolved": "57%"}, "Tauc gap": {"bar": "missed, with an error in a change of 23%, against a bar of 9% and 39% for predicting no change", "least_change_taken_as_resolved": "26%"}, "mean bond length": {"bar": "missed, with an error in a change of 2.7% among films, against a bar of 2% and 22% for predicting no change", "least_change_taken_as_resolved": "4%"}, "mean coordination number": {"bar": "missed, with an error in a change of 13% (15% among films), against a bar of 10% and 69% for predicting no change", "least_change_taken_as_resolved": "17%"}}}, "density_g_per_cm3": {"mean": 4.459, "standard_error": 0.032, "cells": 6}, "youngs_modulus_gpa": {"mean": 112.777, "standard_error": 3.887, "cells": 6}, "refractive_index": {"mean": 2.106, "standard_error": 0.013, "cells": 4}, "static_dielectric_constant": {"mean": 20.803, "standard_error": 1.726, "cells": 4}, "tauc_gap_ev": {"mean": 4.406, "standard_error": 0.074, "cells": 4}, "mean_coordination": {"mean": 5.741, "standard_error": 0.048, "cells": 6}, "mean_bond_length_angstrom": {"mean": 2.095, "standard_error": 0.004, "cells": 6}, "formation_energy_ev_per_atom": {"mean": -3.432, "standard_error": 0.004, "cells": 6}, "reuss_lower_bound_on_youngs_modulus_gpa": 106.648, "neighbours": {"Al": {"O": {"number": 4.418, "median_distance_angstrom": 1.788}}, "La": {"O": {"number": 7.925, "median_distance_angstrom": 2.52}}, "O": {"Al": {"number": 0.63, "median_distance_angstrom": 1.788}, "La": {"number": 1.088, "median_distance_angstrom": 2.52}, "Ti": {"number": 1.554, "median_distance_angstrom": 1.921}}, "Ti": {"O": {"number": 5.357, "median_distance_angstrom": 1.921}}}, "spectrum": {"note": "Near and below the gap it includes the defect states that so fast a quench leaves.", "photon_energy_ev": [3.4, 3.9, 4.4, 4.9, 5.4, 5.9, 6.4, 6.9, 7.4], "epsilon_2": [0.0, 0.0, 0.033, 0.686, 2.384, 4.005, 4.285, 4.231, 4.428]}, "notes_on_the_results": {"remarks": ["HSE06's highest filled and lowest empty levels at Γ, which may be a defect's, lie 4.47, 4.66, 4.39, 4.25 eV apart in the cells. It puts the six levels on each side of the gap 1.22 eV further apart, on average, than r²SCAN does.", "Tauc's line is fitted to the cells' mean r²SCAN spectrum of independent electrons, raised by that much, where α is 30,000 to 200,000 cm⁻¹. α first reaches 10,000 cm⁻¹ at 4.60 eV and 100,000 cm⁻¹ at 5.05 eV.", "The cells' own indices are 2.113, 2.067, 2.130, 2.114, and those cells' mean density is 4.421 g/cm³."]}, "run_times": ["melt and quench on the learned potential PET-MAD-S 1.6 (with VASP's single points, to correct its pressure), 6 runs (99 to 102 atoms): 5,971 to 8,299 s each on 4 vCPUs (AMD EPYC).", "r²SCAN+rVV10 relaxation in VASP, 6 runs (99 to 102 atoms): 316 to 7,504 s each on 16 vCPUs (AMD EPYC, Intel Xeon).", "r²SCAN response to a field in VASP, 4 runs (99 to 102 atoms): 1,108 to 1,602 s each on 16 vCPUs (AMD EPYC, Intel Xeon).", "r²SCAN+rVV10 force constants in VASP, 4 runs (99 to 102 atoms): 705 to 1,070 s each on 16 vCPUs (AMD EPYC, Intel Xeon).", "r²SCAN+rVV10 elastic constants in VASP, 6 runs (99 to 102 atoms): 972 to 2,674 s each on 16 vCPUs (AMD EPYC, Intel Xeon).", "HSE06 levels in VASP, 4 runs (99 to 102 atoms): 209 to 508 s each on 16 vCPUs (AMD EPYC, Intel Xeon).", "r²SCAN optical spectrum in VASP, 4 runs (99 to 102 atoms): 675 to 1,033 s each on 16 vCPUs (AMD EPYC, Intel Xeon)."]}